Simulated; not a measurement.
{"formula": "C3H9NOSi", "space_group": "P2_1/c", "property": "orbital make-up of the electronic states", "method": {"name": "r²SCAN+rVV10, with Löwdin's projections of the states", "program": "our DFT code", "known_error": "In our tests on 61 crystals, our DFT code and VASP agreed within 0.05 eV on a centre and 1 point on a share nine times in ten, but another choice of orbitals often changes a share by 10 to 60% of itself, and typically moves a centre by 0.1 eV, or by 0.3 for an early metal's d and 0.7 for a metal's p."}, "notes": ["Our DFT code projects the states on free atoms' orbitals, made orthogonal by Löwdin's method, and our own script averages over energy, so counts and shares are approximate.", "A shell's centre is the mean energy of the middle 80% of its filled states, over all its element's atoms, and its marks are the means around their 10% and 90% points. Its count includes its share of the bonds, so a formally empty shell has one too.", "What a shell has below the lowest energy that is counted, as in the 2s bands of N, O and F, is left out, so its count can be short.", "Energies are from the valence-band top, and states are counted down to −12 eV. A shell may have gaps between its marks, so its centre is a mean and needn't be a level. Weight in a distant band can pull a mark far out, and the centre too.", "The shares of the highest filled and the lowest empty state are means over any states that are degenerate with them. Those within 0.3 eV can differ, since a flatter band nearby can outweigh that state.", "The rest of the states lies in shells that aren't named, such as most elements' outer s, or in no orbital, as between the atoms.", "The remaining notes are on the crystal's structure and ground state.", "In a crystal of molecules, the gap in r²SCAN+rVV10 was typically 35 to 45% narrower than by G₀W₀ in our tests."], "values": {"filled_shells": {"N 2p": {"electrons_per_atom": 3.2, "centre_eV": -3.18, "lower_mark_eV": -7.6, "upper_mark_eV": -0.3}, "H 1s": {"electrons_per_atom": 0.8, "centre_eV": -3.74, "lower_mark_eV": -7.0, "upper_mark_eV": -1.8}, "Si 3p": {"electrons_per_atom": 2.0, "centre_eV": -2.93, "lower_mark_eV": -5.7, "upper_mark_eV": -1.9}, "C 2p": {"electrons_per_atom": 2.9, "centre_eV": -4.32, "lower_mark_eV": -6.5, "upper_mark_eV": -1.9}, "O 2p": {"electrons_per_atom": 4.6, "centre_eV": -3.67, "lower_mark_eV": -7.9, "upper_mark_eV": -0.3}}, "shares_within_0.3_eV_of_the_valence_band_top_percent": {"O 2p": 37, "N 2p": 25, "C 2p": 23, "H 1s": 12, "the rest": 3}, "shares_within_0.3_eV_of_the_conduction_band_bottom_percent": {"C 2p": 41, "N 2p": 30, "H 1s": 16, "Si 3p": 3, "O 2p": 2, "the rest": 7}, "shares_of_the_highest_filled_state_percent": {"O 2p": 35, "N 2p": 26, "C 2p": 25, "H 1s": 12, "the rest": 2}, "shares_of_the_lowest_empty_state_percent": {"C 2p": 40, "N 2p": 29, "H 1s": 19, "Si 3p": 2, "O 2p": 2, "the rest": 8}}, "structure": {"cell": {"a": 8.241, "b": 7.24, "c": 9.359, "beta": 93.18}, "sites": [["N", "4e", 0.214, 0.0637, 0.3419], ["H", "4e", 0.0961, 0.7056, 0.691], ["H", "4e", 0.0823, 0.5494, 0.1746], ["H", "4e", 0.1019, 0.6895, 0.0214], ["H", "4e", 0.1602, 0.1342, 0.0792], ["H", "4e", 0.1581, 0.0128, 0.9171], ["H", "4e", 0.3345, 0.1385, 0.9762], ["H", "4e", 0.3573, 0.0777, 0.6883], ["H", "4e", 0.4117, 0.7716, 0.8706], ["H", "4e", 0.4093, 0.6191, 0.6391], ["Si", "4e", 0.4655, 0.607, 0.7915], ["C", "4e", 0.0469, 0.6805, 0.1248], ["C", "4e", 0.1336, 0.1964, 0.3941], ["C", "4e", 0.2026, 0.1388, 0.9705], ["O", "4e", 0.3864, 0.0855, 0.361]], "relaxed_in": "r²SCAN+rVV10", "starting_structure": "a measured one from the Crystallography Open Database"}, "ground_state": {"method": "r²SCAN+rVV10", "program": "our DFT code", "energy_above_hull_meV_per_atom": 436, "magnetic_order": "none"}, "notes_on_the_results": {"notes": ["The remaining notes are on the crystal's structure and ground state.", "Its volume ends 9% smaller than in the measured structure from which it began. The calculation leaves out thermal and zero-point expansion."]}, "run_times": {"this_property": ["Our DFT code, r²SCAN+rVV10 single point with density of states (60 atoms, 36 k-points, 336-point k-mesh for the density of states): 70 s on 16 vCPUs (AMD EPYC)."]}}